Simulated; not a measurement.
{"formula": "Sr2CaIrO6", "space_group": "I4/m", "property": "lattice thermal conductivity", "of": {"temperature_K": 300}, "method": {"name": "harmonic phonons by finite displacements in r²SCAN", "program": "Our DFT code for the forces and phonopy 4.13 for the interpolation, with our own scripts for the force constants and sums", "known_error": "In our tests of r²SCAN, 11 of 136 crystals with a measured structure had an imaginary mode, and in 7 crystals whose lowest mode was at 20i to 73i cm⁻¹, VASP's lay within 9 cm⁻¹ of it."}, "notes": ["The values leave out spin–orbit coupling.", "The remaining notes are on the crystal's structure and ground state.", "The magnetic orders were compared without spin–orbit coupling, which is strong on Ir, and can change which is lowest.", "r²SCAN can choose the wrong magnetic order, or give one to a crystal that really has none."], "caution": "Some of these results are doubtful; see the notes after them.", "structure": {"cell": {"a": 5.744, "c": 8.324}, "sites": [["Sr", "4d", 0, 0.5, 0.25], ["Ca", "2a", 0, 0, 0], ["Ir", "2b", 0, 0, 0.5], ["O", "4e", 0, 0, 0.2684], ["O", "8h", 0.2105, 0.3319, 0]], "relaxed_in": "r²SCAN", "starting_structure": "a calculated one from the Open Quantum Materials Database"}, "values": {"conductivity_W_per_m_K": null}, "ground_state": {"method": "r²SCAN", "program": "our DFT code", "energy_above_hull_meV_per_atom": 13, "magnetic_order": "antiferromagnetic"}, "notes_on_the_results": {"notes": ["No conductivity was calculated, since the Boltzmann equation needs every phonon to be real.", "There are imaginary modes at 2 of the 4 wavevectors that were calculated. The lowest calculated mode is 68i cm⁻¹ at Γ. It has 81% of its kinetic energy on O and 19% on Sr. O moves furthest. So the crystal would distort at 0 K, unless zero-point motion prevents it. Heat can make such a structure stable, which harmonic phonons can't show.", "The remaining notes are on the crystal's structure and ground state.", "The crystal lies 13 meV per atom above another structure of this formula, one from the Materials Project in space group P2_1/c.", "Without a U, the gap in r²SCAN of a compound with moments on an open d shell can be several times too narrow."]}, "run_times": {"this_property": ["Our DFT code, r²SCAN single point, 47 runs (spin-polarised): from 20 s (20 atoms, 256 k-points) to 3.4 min (40 atoms, 128 k-points) on 16 vCPUs, summing to 58 min.", "Our DFT code, PBEsol+U single point, 13 runs (20 atoms, spin-polarised): from 11 s (36 k-points) to 50 s (150 k-points) on 4 vCPUs (Intel Xeon), summing to 4.2 min.", "Our DFT code, PBEsol+U single point (20 atoms, 256 k-points, spin-polarised): 17 s on 16 vCPUs (Intel Xeon).", "Our DFT code, PBEsol+U search for the lowest filling of the orbitals, 2 runs (20 atoms, 8 k-points, spin-polarised, light settings): 9 to 10 s each on 4 vCPUs (Intel Xeon).", "Our DFT code, PBEsol+U relaxation (20 atoms, 64 k-points, spin-polarised, 6 steps): 9 s on 16 vCPUs (AMD EPYC).", "Our DFT code, PBEsol+U single point with band energies, 2 runs (20 atoms, 150 k-points, spin-polarised): 8 s (bands at 6 k-points) and 68 s (bands at 81 k-points) on 16 vCPUs.", "Our DFT code, PBEsol+U DFPT permittivity and Born charges with their ground state (20 atoms, 150 k-points, further k-points of its own for the field's response, spin-polarised): 4.1 min on 16 vCPUs (Intel Xeon).", "phonopy, phonon spectrum and thermal properties from given force constants (10 atoms): 6 s on 4 vCPUs (AMD EPYC).", "phonopy, phonon density of states from given force constants (10 atoms): 4 s on 4 vCPUs (AMD EPYC).", "Together these used 17 vCPU-hours."]}}